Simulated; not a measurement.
{"formula": "Y2AuSe", "space_group": "Cmcm", "property": "Mössbauer parameters", "of": {"nucleus": "197Au"}, "method": {"name": "r²SCAN", "program": "dft", "known_error": "Those of linear gold(I) were 11 to 38% too small, and those of square-planar gold(III) up to 1.9 mm/s off, most of all where the measured one is near zero."}, "notes": ["Spin–orbit coupling is left out, which can move the gradients at and beside Au. In our tests it moved some heavy elements' by next to nothing, and Bi's in Bi₂Se₃ by over half.", "The line was fitted to shifts from −1.47 to +2.45 mm/s, so one outside that range may be further off."], "structure": {"cell": {"a": 3.947, "b": 22.831, "c": 4.288}, "sites": [["Y", "4c", 0, 0.0657, 0.25], ["Y", "4c", 0, 0.3204, 0.25], ["Au", "4c", 0, 0.4542, 0.25], ["Se", "4c", 0, 0.1929, 0.25]], "relaxed_in": "r²SCAN", "starting_structure": "a calculated one from the Alexandria database"}, "values": {"sites": {"Au": {"isomer_shift_mm_per_s": null, "quadrupole_splitting_mm_per_s": -2.89, "Vzz_1e21_V_per_m2": -25.6, "asymmetry": 0.62, "Vzz_axis": "along b (towards a neighbouring Y)"}}}, "ground_state": {"method": "r²SCAN", "program": "dft", "energy_above_hull_meV_per_atom": 4, "magnetic_order": "none"}, "notes_on_the_results": {"notes": ["The parameters are for atoms at rest. Velocities are for the γ ray of 77.3 keV. The splitting has the sign of eQVzz, for the ground level's tabulated quadrupole moment Q of +547 mb (Stone, IAEA, INDC(NDS)-0833, 2021).", "At Au the isomer shift comes out as +6.41 mm/s.", "By Löwdin's projections in the DFT code, Au's d orbitals hold 9.55 electrons, and dxy + dx²−y² − (dxz + dyz)/2 − dz² is +0.01, with z along the axis of Vzz. These counts move charge from anions to cations, so they compare only between sites with like neighbours, and to about 0.03 electron. A positive imbalance makes Vzz more positive, but uneven p orbitals, which aren't counted, often outweigh it.", "The isomer shift is against a source in Pt, from the density at the nucleus by a straight line that is fitted to the measured shifts of 12 sites. It misses those by nearly a fifth of their range, so the shift isn't given as a value."]}, "run_times": {"this_property": ["r²SCAN single point with electric field gradients (8 atoms, 2,340 k-points): 4.9 min on 4 vCPUs (Intel Xeon).", "r²SCAN single point with electric field gradients on a coarser k-mesh as a check (8 atoms, 1,296 k-points): 2.2 min on 4 vCPUs (Intel Xeon).", "r²SCAN single point (8 atoms, 560 k-points): 34 s on 4 vCPUs (AMD EPYC).", "Together these used 31 vCPU-minutes."]}}